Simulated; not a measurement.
{"material": "amorphous Al₅₃La₄₇ oxide", "nominal_atomic_percent": {"Al": 21.2, "La": 18.8, "O": 60.0}, "how_its_cells_were_made": "The learned potential PET-MAD-S 1.6 cooled 6 melts of about 100 atoms (starting temperature 3400 to 3900 K) at 75 to 85 K/ps, with its pressure corrected to DFT's, to 45% of their starting temperature, and then to 300 K in a few ps. VASP, in r²SCAN+rVV10 without spin, then relaxed each glass's atoms and volume at 0 K. Springs kept the hot anions from pairing. So fast a quench leaves more disorder than a real glass has, and the composition may really crystallise or unmix.", "cells": 6, "density": {"method": "The volume that VASP's r²SCAN+rVV10 gave after the learned potential's quench.", "known_error": "It was 4% from the measured density (root mean square) in 45 oxide glasses and dense films.", "g_per_cm3": 4.83}, "thermal_conductivity": {"method": "Calculated by the harmonic theory of Allen and Feldman, in r²SCAN+rVV10 without spin, by our plane-wave PAW DFT code. That relaxed each cell's atoms again at its volume, to 0.003 eV/Å, and found its force constants by perturbation theory, at 500 eV and Γ. They were interpolated to 4×4×4 wavevectors, with the long-ranged forces of the Born charges. A mode's diffusivity sums its couplings to the others by the heat flux, and we gave that sum's delta function a Gaussian's standard deviation of 1.1 meV, which is four spacings of the lower half of the modes. The modes have Bose–Einstein statistics, and the structure is frozen at every temperature. Anharmonicity, the long free paths of sound waves, any electrons' heat and a film's interfaces are left out.", "known_error": "It usually reads low, and it failed its check on films. For about 55 bulk oxide glasses at room temperature, it gave a median 0.8 of the measured value, and 0.65 to 1.1 for eight in ten. About a quarter of those were measured as diffusivities, which we multiplied by our own heat capacities. For 19 oxide and nitride films the median was 0.8 too, but that range was 0.5 to 1.6, and it predicted the changes between one laboratory's films no better than assuming none. In–Zn and In–Ga–Zn oxides read 0.45 to 0.75, and no oxide of Hf or Zr could be checked. Other temperatures are nearly unchecked, and the cold values can be much lower still, as Si₃N₄'s was at 100 K.", "numerical_tests": "In tests on three to fourteen oxide cells each, other k-points, a higher cutoff or HSE06 moved the value at 300 K by under 2%. Twice the atoms moved Al₂O₃'s by 2%, and SiO₂'s by −1 ± 8%. VASP's force constants, with our own sum, agreed within 3% in two cells.", "at_300_k_w_per_m_k": 0.782, "its_standard_error_over_the_cells": 0.01, "by_cell_at_300_k_w_per_m_k": {"1": 0.799, "2": 0.766, "3": 0.742, "4": 0.772, "5": 0.837, "6": 0.775}, "thermal_diffusivity_at_300_k_mm2_per_s": 0.364, "by_temperature_w_per_m_k": {"100 K": 0.391, "150 K": 0.544, "200 K": 0.652, "250 K": 0.728, "300 K": 0.782, "400 K": 0.849, "500 K": 0.886, "600 K": 0.909}}, "minimum_thermal_conductivity": {"method": "Cahill and Pohl's formula, for comparison, with the speeds of sound from Voigt's averages of VASP's r²SCAN+rVV10 elastic constants. For those a learned potential proposed how the ions follow a strain.", "known_error": "For about 75 oxides and nitrides, the value at 300 K was a median 1.0 times the measured one, and 0.7 to 1.6 for eight in ten. Such cells' Young's moduli average about a fifth under the measured ones, so the speeds are probably a tenth low.", "longitudinal_and_transverse_speeds_km_per_s": [5.23, 2.72], "at_300_k_w_per_m_k": 0.9, "at_high_temperature_w_per_m_k": 1.0}, "thermodynamics": {"method": "Our harmonic sums over the same r²SCAN+rVV10 modes of our DFT code, at constant volume.", "known_error": "They weren't checked against measurements. They leave out anharmonicity, expansion, the glass transition and the configurational entropy.", "heat_capacity_j_per_g_k": {"100 K": 0.191, "150 K": 0.281, "200 K": 0.351, "250 K": 0.404, "300 K": 0.444, "400 K": 0.498, "500 K": 0.529, "600 K": 0.549}, "vibrational_entropy_at_300_k_j_per_k_and_mole_of_atoms": 20.0, "zero_point_energy_mev_per_atom": 71.4}, "vibrations": {"method": "Our sums over the same harmonic r²SCAN+rVV10 modes and Allen–Feldman diffusivities of our DFT code, with the cells pooled. A participation ratio is 1 where all atoms share a mode's energy equally.", "known_error": "They weren't checked against measurements. In four cells of various glasses, VASP's wavenumbers agreed within about 5 cm⁻¹ (root mean square). So small a cell describes the lowest band poorly, and overstates a localised mode's participation ratio.", "columns": ["per cent of the modes", "their mean diffusivity in mm²/s", "per cent of the conductivity at 300 K", "their mean participation ratio at Γ", "per cent of the infrared intensity at Γ, by the Born charges of every cell"], "by_wavenumber_per_cm": {"0 to 100": [10.3, 0.543, 20.6, 0.19, 1.7], "100 to 200": [18.4, 0.383, 25.1, 0.34, 10.3], "200 to 300": [16.1, 0.337, 17.9, 0.43, 14.7], "300 to 400": [14.5, 0.39, 16.8, 0.4, 15.5], "400 to 500": [11.1, 0.382, 11.0, 0.39, 10.8], "500 to 600": [6.8, 0.219, 3.3, 0.28, 6.3], "600 to 700": [7.4, 0.171, 2.2, 0.21, 12.3], "700 to 800": [8.2, 0.174, 2.0, 0.17, 16.8], "800 to 900": [5.9, 0.172, 1.1, 0.12, 9.7], "900 to 1000": [1.2, 0.071, 0.1, 0.04, 1.9], "1000 to 1100": [0.1, 0.016, 0.0, 0.03, 0.1]}}, "dielectric_response": {"method": "Perturbation theory in r²SCAN+rVV10 by our DFT code, on a shifted 2×2×2 mesh, with the ions' part from the harmonic modes at Γ. One soft mode can dominate that part in a cell, so these are medians over every cell.", "known_error": "These weren't themselves checked against measurements. In 356 oxide cells both constants were a median 2% above those of a method in VASP, whose static constant erred by about 25% against measured oxides. That one was 1.6 to 1.8 times too high for five of nine films with much La or Zr, and only 0.4 to 0.6 of the four highest measured constants, those of Nb₂O₅, SrTa₂O₆, LaLuO₃ and a bismuth borate.", "electronic_dielectric_constant": 3.5, "static_dielectric_constant": 15.9, "mean_born_charges_e": {"Al": 2.65, "La": 3.96, "O": -2.18}}, "run_times": ["r²SCAN+rVV10 relaxation, perturbation theory with a field and Allen–Feldman sums in our DFT code, 6 runs (100 atoms): 424 to 584 s each on 16 vCPUs (AMD EPYC)."]}